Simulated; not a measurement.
{"step": "(Cp)* → CHCHCHCHCH*", "covered_by": "I*, 3 in the cell, or 3.0 a nm²", "abbreviations": {"Cp": "cyclopentadienyl, C5H5"}, "face": "Rh(111)", "about": "Part of a network of reactions for the thermal atomic layer deposition of Rh on itself. The slab was cut from the crystal at rev-vdW-DF2's lattice (a = 3.811 Å), and is 6.6 Å thick, with its lowest 50% of atoms held. In rev-vdW-DF2's tests of this slab with Cl, CO and an adatom, a finer k-mesh than the energies' moved an energy of adsorption by up to 0.01 eV (0.6%), a wider cell (where the site was the same) by 0.04 eV (2.1%), and more held layers by 0.06 eV (3.0%), where the percentages are of those energies' mean size. The clean slab has no moment in rev-vdW-DF2, but r²SCAN+rVV10 has a magnetic state that is 3 meV an atom lower, which isn't used.", "method": "Plane-wave PAW DFT in our DFT code. rev-vdW-DF2 made the structures and vibrations, from starts that learned potentials proposed, and r²SCAN+rVV10, optB88-vdW and RPBE are single points on those structures. optB88-vdW is close kin to rev-vdW-DF2, so their agreement shows little. RPBE has no dispersion, so it binds large fragments too weakly, to the slab and to each other. A star marks what is adsorbed. Energies are electronic, with no zero-point energy unless they say so. PET-MAD ran with D3 dispersion. The slab is Rh64, with its lowest 32 atoms held, in a cell of 1.01 nm² by 22.5 Å, with a dipole correction. Its k-mesh is 2×2 shifted for structures and 3×3 shifted for energies, which are extrapolated from a Gaussian smearing of 0.2 eV. Each energy had a search for lower electronic states. rev-vdW-DF2's also tested for a magnet, and the other methods have spin only where it found one. In a bond or a structure the slab's atoms are marked (s) and the layer's (l), and z is from the slab's highest atom under the layer alone. Atoms count as bonded within 1.22 times the sum of their covalent radii plus 0.1 Å, and hollows of different stacking aren't told apart. Wavenumbers are with the slab held still, so by the reduced mass the stretch of a bond to one of its atoms is too low, by up to about half where that atom is much the lighter. The layer is held still too, so the stretch of a heavy atom's bond to one of its light atoms can be several times too low. The layer's copies are spectators, and whatever the equation names is added to them. Every structure has that same count, which stay whole on the slab but are arranged anew, and its energy is taken against the layer alone, as its own search arranged it, which needn't be the lowest way. What is added can squeeze the spectators into the rest of a small cell, which can cost more than on a wide face at this coverage. Only a metal atom that is added, bare or in a complex, may bond to spectators, and not if one of its ligands is their like. Any other bond to one counts as another species, and so as another step. Whether such a layer would form, or last at a process's temperature, isn't tested here. Each reactant and product is at its lowest found, in a cell of its own with the whole layer.", "the_layer_alone_in_rev-vdW-DF2": {"copies_by_their_bonds": {"I to 3 Rh": 3}}, "search": "The learned potential PET-MAD began 18 scans and 40 guesses with the bonds half made, tried tops in 112 further arrangements of the spectators, and refined the lowest. DFT tried 3 of its lowest paths, and a lower one may exist. Moves between sites, of the spectators too, are taken to be faster than the step.", "known_errors": ["Against 15 barriers of small molecules on Ru, Rh, Ir and NiAl, derived from measurements (three are those of functionals that match molecular beams, one of them RPBE), the mean absolute error was 0.41 eV (46% of the mean size) in rev-vdW-DF2, 0.50 (55%) in r²SCAN+rVV10, 0.35 (39%) in optB88-vdW and 0.16 (18%) in RPBE. On average rev-vdW-DF2 put the 7 from the gas 0.56 eV (77%) too low, the 5 splittings on the surface 0.29 eV (31%) too low and the 3 recombinations 0.28 eV (22%) too high. In rev-vdW-DF2, 29 differences between them of over 0.2 eV (0.87 on average) were 58% off, and 86% had the right sign. So rev-vdW-DF2 missed our pass mark (0.2 eV and 25%, with differences under 50% off and 85% right in sign). RPBE met it. Trends between faces are barely tested. No measured case had a halogen, a precursor or a large ligand, or was on Mo or a silicide.", "That check is of clean faces. Among spectators only two values were checked, water's binding among O on Ru and CO's barrier to burning among O on Rh (with 0.44 of a layer, against the measured 0.5), and the mean absolute error was 0.18 eV (20% of the mean size) in rev-vdW-DF2, 0.33 (37%) in r²SCAN+rVV10, 0.18 (21%) in optB88-vdW and 0.27 (30%) in RPBE. These are too few for a pass.", "A lower arrangement may exist. A fragment that is no step's reactant has seldom had such a start.", "Of 161 random states and tops on covered faces, a search twice as long from another seed found one lower by over 0.1 eV for 29 (18%), by 1.12 eV at most, and only a higher one for 25. It found one for 1 of the 2 that had none.", "In 14 random cases with no spin in the narrower cells, VASP's r²SCAN+rVV10 gave the saddles' heights over their two ends within 0.008 eV of this program's on average (1.0% of their mean size), and 0.04 eV at worst."], "outcome": "The top is a saddle that was converged on DFT's forces, with a negative curvature along its mode. DFT relaxations from its two sides gave the structures before and after it. Those could stop at 0.05 eV/Å, so either may be a shelf and no true minimum.", "top_above_the_reactants_eV": {"covered": {"rev-vdW-DF2": 1.24, "r²SCAN+rVV10": 1.28, "optB88-vdW": 1.32, "RPBE": 1.38, "range": "0.14 eV, 11% of their mean size (0.08 eV without RPBE)"}, "clean": {"rev-vdW-DF2": 1.14, "r²SCAN+rVV10": 1.17, "optB88-vdW": 1.2, "RPBE": 1.23}}, "top_above_the_products_eV": {"covered": {"rev-vdW-DF2": 0.75, "r²SCAN+rVV10": 0.84, "optB88-vdW": 0.74, "RPBE": 0.73, "range": "0.11 eV, 14% of their mean size (0.10 eV without RPBE)"}, "clean": {"rev-vdW-DF2": 0.77, "r²SCAN+rVV10": 0.86, "optB88-vdW": 0.77, "RPBE": 0.76}}, "reaction_energy_eV": {"covered": {"rev-vdW-DF2": 0.49, "r²SCAN+rVV10": 0.44, "optB88-vdW": 0.58, "RPBE": 0.65, "range": "0.21 eV, 39% of their mean size (0.14 eV without RPBE)", "signs": "agree"}, "clean": {"rev-vdW-DF2": 0.36, "r²SCAN+rVV10": 0.31, "optB88-vdW": 0.44, "RPBE": 0.47}}, "rise_of_the_top_from_the_clean_face_eV": {"rev-vdW-DF2": 0.26, "r²SCAN+rVV10": 0.28, "optB88-vdW": 0.23, "RPBE": 0.42, "range": "0.19 eV, 64% of their mean size (0.05 eV without RPBE)", "signs": "agree"}, "rates": {"about": "By transition-state theory, at kT/h over the highest in free energy of the top and the two sides, with no tunnelling, diffusion or count of equivalent paths. Where two fragments meet, a constant is per site, and is to be multiplied by both coverages. The adsorbate's atoms vibrate harmonically on a rigid slab, with imaginary modes and those under 50 cm⁻¹ raised to that, which understates the entropy of what is loosely bound. They leave out the layer's own vibrations and the entropy of its arrangements.", "°C": [200, 300, 400], "forward": {"rev-vdW-DF2_zero_point_change_to_the_top_eV": -0.09, "rev-vdW-DF2_prefactor_over_the_top_at_300_°C_per_s": "7.2e+12", "log10_rate_constant_per_s": {"rev-vdW-DF2": [0.5, 2.7, 4.3], "r²SCAN+rVV10": [0.1, 2.4, 4.0], "optB88-vdW": [-0.4, 2.0, 3.7], "RPBE": [-1.0, 1.5, 3.2], "range": [1.5, 1.2, 1.1], "range_without_RPBE": [0.9, 0.7, 0.6]}}, "backward": {"rev-vdW-DF2_zero_point_change_to_the_top_eV": -0.01, "rev-vdW-DF2_prefactor_over_the_top_at_300_°C_per_s": "1.4e+13", "log10_rate_constant_per_s": {"rev-vdW-DF2": [5.2, 6.6, 7.6], "r²SCAN+rVV10": [4.3, 5.8, 7.0], "optB88-vdW": [5.3, 6.7, 7.7], "RPBE": [5.4, 6.8, 7.8], "range": [1.1, 1.0, 0.8], "range_without_RPBE": [1.0, 0.9, 0.7]}}}, "in_rev-vdW-DF2": {"apart": {"(Cp)*": "C to 1 Rh (×5)", "CHCHCHCHCH*": "C to 2 Rh; C to 1 Rh (×3); C to 3 Rh"}, "along_the_path": {"before": {"eV_against_the_top_on_the_structures_mesh": -1.2, "parting_C1–C3_Å": 1.44, "bonded": "C to 1 Rh (×5)"}, "top": {"eV_against_the_top_on_the_structures_mesh": 0.0, "parting_C1–C3_Å": 1.99, "bonded": "C to 2 Rh (×2); C to 1 Rh (×3)"}, "after": {"eV_against_the_top_on_the_structures_mesh": -0.73, "parting_C1–C3_Å": 2.78, "bonded": "C to 3 Rh; C to 2 Rh; C to 1 Rh (×3)"}}, "at_the_top": {"bonds_to_the_slab_Å": {"C1–Rh(s)": [2.02, 2.42], "C3–Rh(s)": [2.07, 2.29], "C5–Rh(s)": [2.15], "C7–Rh(s)": [2.2], "C9–Rh(s)": [2.13]}, "own_bonds_Å": {"C3–C5": 1.46, "C5–C7": 1.43, "C1–C9": 1.44, "C7–C9": 1.46}, "bader_charge_e": -0.31, "bader_charges_e": {"C1": -0.19, "C3": -0.2, "C5": -0.07, "C7": -0.07, "C9": -0.07}, "work_function_eV": {"the_layer_alone": 4.59, "with_it": 4.22}, "wavenumbers_cm-1": "515i 102 154 175 340 403 486 529 559 585 704 743 758 794 835 898 939 963 1031 1055 1131 1145 1286 1322 1353 2985 3010 3024 3051 3070", "to_the_nearest_spectators_Å": ["H6–I(l) 3.00", "H4–I(l) 3.07", "H8–I(l) 3.69"], "structure_Å": "C1 0.00 0.00 1.78; H2 0.91 -0.24 2.34; C3 -0.61 1.90 1.77; H4 0.00 2.48 2.47; C5 -2.01 1.61 2.08; H6 -2.63 2.37 2.56; C7 -2.39 0.23 2.12; H8 -3.34 -0.09 2.55; C9 -1.24 -0.67 2.08; H10 -1.24 -1.56 2.73; Rh(s) -1.11 -1.28 0.04; Rh(s) 0.25 1.07 0.08; Rh(s) -1.09 3.33 0.06; Rh(s) -2.55 1.03 0.08; I(l) -3.81 5.10 2.18; I(l) 1.57 5.09 2.17; I(l) -6.51 1.76 2.20"}}, "run_times": ["a search for a fragment's layers with the learned potential PET-MAD (74 atoms): 710 s on 16 vCPUs (AMD EPYC).", "anneals by molecular dynamics, and relaxations with a learned potential, and not DFT (67 atoms): 91 s on one shared H100.", "relaxations with a learned potential, and not DFT (67 atoms): 1 s on one shared H100.", "rev-vdW-DF2 relaxation of a slab in our DFT code, 4 runs (67 atoms): 32 to 67 s each on 16 vCPUs (AMD EPYC, Intel Xeon).", "rev-vdW-DF2 single point on a slab in our DFT code, with a search for lower electronic states, 3 runs (67 to 77 atoms): 73 to 734 s each on 16 vCPUs (AMD EPYC, Intel Xeon).", "a search for a fragment's poses with the learned potential PET-MAD (74 atoms): 224 s on 16 vCPUs (AMD EPYC).", "a search for a step's saddles with the learned potential PET-MAD, 2 runs (74 to 77 atoms): 476 to 1,374 s each on 16 vCPUs (AMD EPYC, Intel Xeon).", "a search for a fragment's poses among spectators with the learned potential PET-MAD (77 atoms): 297 s on 16 vCPUs (AMD EPYC).", "rev-vdW-DF2 search for a saddle and its ends in our DFT code, with the learned potential PET-MAD choosing the steps (77 atoms): 901 s on 16 vCPUs (AMD EPYC).", "r²SCAN+rVV10 single point on a slab in our DFT code, with a search for lower electronic states, 2 runs (67 to 77 atoms): 119 to 523 s each on 16 vCPUs (AMD EPYC, Intel Xeon).", "optB88-vdW single point on a slab in our DFT code, with a search for lower electronic states, 2 runs (67 to 77 atoms): 34 to 48 s each on 16 vCPUs (AMD EPYC).", "RPBE single point on a slab in our DFT code, with a search for lower electronic states, 2 runs (67 to 77 atoms): 30 to 54 s each on 16 vCPUs (AMD EPYC).", "rev-vdW-DF2 force constants of an adsorbate by finite differences in our DFT code, 2 runs (77 atoms): 789 to 1,191 s each on 16 vCPUs (Intel Xeon)."]}